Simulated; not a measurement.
{"formula": "AlTiN2", "space_group": "P4/mmm", "property": "surface energy and work function", "of": {"face": "(0 0 1)", "terminations": ["AlN, with TiN at 2.10 Å beneath it as cut", "TiN, with AlN at 2.10 Å beneath it as cut"]}, "method": {"name": "r²SCAN on a slab", "program": "dft", "known_error": "In our r²SCAN tests, work functions were 0.2 eV too low on average and up to 0.7 (37 faces of 16 crystals), and five elements' mean surface energies within 21% of measurement; compounds' are untested."}, "notes": ["The surface stress is rough: in our test on one face of a metal, it went from 0.8 to 1.9 N/m with the mesh and the thickness.", "The cut breaks 46.7 Al–Ti (2.95 Å), 11.7 Al–N (2.10 Å) and 11.7 Ti–N (2.10 Å) bonds per nm², for the two new faces together.", "The slab's two sides differ, so its energy and stress are their means, and any pair of numbers is in the order of the terminations.", "The slab is bare and stoichiometric. A learned potential (PET-OMat) chose its cut and starting positions, from which r²SCAN relaxed it, with its middle held. A reconstruction may have been missed, and no other thickness was tried."], "caution": "The crystal's structure or ground state is in some doubt; see the notes after the results.", "structure": {"cell": {"a": 2.927, "c": 4.204}, "sites": [["Al", "1a", 0, 0, 0], ["Ti", "1d", 0.5, 0.5, 0.5], ["N", "1b", 0, 0, 0.5], ["N", "1c", 0.5, 0.5, 0]], "relaxed_in": "r²SCAN", "starting_structure": "an ordered model of a disordered alloy, made by putting other elements into a structure from the Materials Project or the Crystallography Open Database and relaxing it with the learned potential PET-OMat", "slab": {"atoms": 16, "thickness_A": 16.8, "surface_cell": {"a": 2.93, "b": 2.93, "gamma": 90.0}}}, "values": {"mean_surface_energy_J_per_m2": 1.45, "work_function_eV": [2.57, 1.61], "mean_tensile_surface_stress_averaged_over_directions_N_per_m": 4.7, "outer_atoms_move_out_from_slab_middle_A": [{"Al": -0.05, "N": 0.06}, {"Ti": -0.08, "N": -0.03}]}, "ground_state": {"method": "r²SCAN", "program": "dft", "energy_above_hull_meV_per_atom": 267, "magnetic_order": "none"}, "notes_on_the_results": {"notes": ["The remaining notes are on the crystal's structure and ground state.", "Another structure of this formula, one from the Materials Project in space group R-3m, lies 50 meV per atom below the crystal."]}, "run_times": {"this_property": ["The learned potential PET-OMat, first guess at the structure, which DFT may not use (4 atoms): 9 s on 4 vCPUs (AMD EPYC).", "The learned potential PET-OMat, screening and relaxations of candidate slabs, 3 runs (at most 112 atoms): from 20 s (1 face) to 95 s (12 faces) on 16 vCPUs (Intel Xeon), summing to 2.7 min.", "r²SCAN relaxation in a fixed cell, 4 runs (cell with vacuum): from 7 s (16 atoms, 169 k-points, 6 steps) to 44 s (40 atoms, 64 k-points, 5 steps) on 16 vCPUs (AMD EPYC), summing to 89 s.", "r²SCAN single point, 2 runs: 28 s (4 atoms, 5,824 k-points) and 39 s (16 atoms, 361 k-points, cell with vacuum) on 4 vCPUs (Intel Xeon).", "r²SCAN single point, 6 runs: from 4 s (4 atoms, 5,776 k-points) to 47 s (40 atoms, 121 k-points, cell with vacuum) on 16 vCPUs (AMD EPYC), summing to 2.0 min.", "Together these used 1.7 vCPU-hours.", "These runs were for 4 cuts of its faces together."]}}